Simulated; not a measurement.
{"formula": "ZnV1.75Al0.25O4", "space_group": "I4_1/a", "property": "random alloy", "of": {"alloy": "Zn(V1-xAlx)2O4", "x": 0.125}, "method": {"name": "r²SCAN+U (U = 1 eV on V) on a special quasirandom cell of 56 atoms, at 0 K and without the entropy of mixing; the gap is HSE06's without spin–orbit coupling, from that cell's highest filled level to its lowest empty one", "program": "The DFT code, and icet 4.0 for the arrangement", "known_error": "In our tests on seven magnetic oxides of Ti or V, HSE06's gap was 0.9 to 2.2 eV wider than the measured one."}, "notes": ["The gap is that of one small arrangement, whose outermost levels may lie on a few atoms, so it can differ in a larger cell.", "In our tests two codes' mixing energies differed by up to 1.3 meV per atom, which here would be 0.04 eV in the interaction parameter.", "r²SCAN+U can choose the wrong magnetic order for an end member, or give one to a crystal that really has none.", "The cell holds only 2 Al atoms, so it is a rough stand-in for a random alloy.", "The distances are means over each shared site's 6 nearest atoms.", "The formation energy is relative to hcp Zn, V's fitted energy, fcc Al and O₂'s fitted energy."], "structure": {"origin_choice": 2, "cell": {"a": 5.944, "c": 8.303}, "sites": [["Zn", "4a", 0, 0.25, 0.125], [{"V": 0.875, "Al": 0.125}, "8d", 0, 0, 0.5], ["O", "16f", 0.0068, 0.0208, 0.7393]], "relaxed_in": "r²SCAN+U", "starting_structure": "one between the relaxed ZnV2O4 and ZnAl2O4, both begun in the structure of ZnV2O4, which is a measured one from the Crystallography Open Database"}, "values": {"band_gap_eV": 2.78, "mixing_energy_meV_per_atom": 5.5, "interaction_parameter_eV_per_shared_site": 0.177, "formation_energy_eV_per_atom": -2.415, "net_spin_moment_μB_per_atom": 0.0, "mean_sizes_of_spin_moments_in_atomic_spheres_μB": {"V": 1.5}, "density_g_per_cm3": 5.1, "volume_Å3_per_atom": 10.48, "volume_above_vegards_law_percent": 0.1, "mean_nearest_neighbour_distances_Å": {"V–O": 2.02, "Al–O": 1.92}}, "ground_state": {"method": "r²SCAN+U", "program": "dft", "energy_above_hull_meV_per_atom": 6}, "notes_on_the_results": {"notes": ["The cell's spins were started in the antiferromagnetic order that was found for ZnV2O4, with its ions' orbitals filled as in the end members. No other start was tried, so a lower state may exist, and a real alloy's spins may be disordered. The mixing energy is taken from each end member's own lowest state, which for ZnAl2O4 has no moments.", "The search for the arrangement kept half of the Al atoms on the sites of each direction of spin, as a random alloy has them on average.", "The structure is the supercell's average, in ZnV2O4's symmetry, and the atoms lie up to 0.13 Å from its sites. A learned potential took the relaxation's first steps, and DFT finished it."]}, "run_times": {"this_property": ["r²SCAN+U single point (14 atoms, 4×4×4 k-mesh, spin-polarised): 6 s on 4 vCPUs (AMD EPYC 9R45).", "r²SCAN+U search for the lowest filling of the orbitals, 3 runs (spin-polarised, light settings): from 15 s (28 atoms, 8 k-points) to 2.3 min (14 atoms, 16 k-points) on 4 vCPUs (Intel Xeon), summing to 4.6 min.", "r²SCAN+U single point, 15 runs: from 5 s (14 atoms, 4×4×4 k-mesh, light settings) to 64 s (14 atoms, 4×4×4 k-mesh, spin-polarised) on 4 vCPUs, summing to 6.3 min.", "r²SCAN+U single point, 2 runs (spin-polarised): 12 s (28 atoms, 32 k-points, light settings) and 11 min (56 atoms, 96 k-points) on 16 vCPUs.", "r²SCAN+U relaxation, 3 runs (14 atoms, 5×5×5 k-mesh, spin-polarised): from 17 s (3 steps) to 49 s (10 steps) on 4 vCPUs (Intel Xeon), summing to 1.8 min.", "r²SCAN+U relaxation, 2 runs (spin-polarised, 2 steps): 4 s (14 atoms, 288 k-points) and 4 s (28 atoms, 150 k-points) on one H100 GPU.", "r²SCAN+U relaxation, 2 runs (spin-polarised): 30 s (28 atoms, 36 k-points, 9 steps) and 14 min (56 atoms, 3×3×3 k-mesh, 6 steps) on 16 vCPUs (Intel Xeon).", "r²SCAN+U single point with band energies, 3 runs (28 atoms, 150 k-points, spin-polarised): from 41 s (bands at 10 k-points) to 87 s (bands at 54 k-points) on 4 vCPUs (AMD EPYC 9R45), summing to 2.9 min.", "r²SCAN+U single point with band energies, 2 runs (56 atoms, 96 k-points, spin-polarised): 14 min (bands at 29 k-points) and 16 min (bands at 97 k-points) on 16 vCPUs (Intel Xeon).", "The learned potential PET-MAD, first guess at the structure, which DFT may not use (28 atoms): 21 s on 4 vCPUs (AMD EPYC).", "r²SCAN single point, 4 runs: from 7 s (14 atoms, 7×7×7 k-mesh) to 26 s (28 atoms, 36 k-points, spin-polarised) on 4 vCPUs (AMD EPYC), summing to 66 s.", "r²SCAN relaxation, 3 runs (28 atoms, 36 k-points): from 7 s (2 steps) to 11 s (6 steps) on 16 vCPUs (AMD EPYC), summing to 28 s.", "r²SCAN single point with band energies, 2 runs (14 atoms, 7×7×7 k-mesh): 6 s (bands at 2 k-points) and 7 s (bands at 32 k-points) on 4 vCPUs (AMD EPYC).", "The learned potential PET-OMat, relaxations of the shaken end members, with the choice of their supercell (56 atoms): 42 s on 4 vCPUs (AMD EPYC).", "icet and the learned potential PET-OMat, search for a special quasirandom structure, and its relaxation to start DFT from, 2 runs (56 atoms): 35 to 39 s each on 4 vCPUs (AMD EPYC).", "r²SCAN+U relaxation, unconverged (56 atoms, 3×3×3 k-mesh, spin-polarised, 6 steps): 15 min on 16 vCPUs (Intel Xeon).", "HSE06 single point with band energies (56 atoms, 18 k-points, bands at 1 k-point, spin-polarised): 14 min on 32 vCPUs (Intel Xeon).", "Together these used 28 vCPU-hours and 8 s of an H100.", "Its runs, timed or not, include those on its pure end members."]}}